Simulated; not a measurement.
{"formula": "C8H18Cl2N2PtS2", "space_group": "P-1", "property": "relaxed structure and formation energy", "method": {"name": "r²SCAN+rVV10", "program": "dft", "known_error": "On molecular and organic crystals with hydrogen in our tests, none with a Hubbard U, it put 14 formation energies 0.1 eV per atom below their measured enthalpies, and made volumes 5% too small, on average. Its competing phases and elements may have used any of our builds. Put on one zero, their energies agreed within 0.13 meV per atom in nine of ten, but about one magnetic run in fifty ended in another state."}, "notes": ["The values with spin–orbit coupling rest on a further run, with no atom moved. All the others leave it out.", "The hull is built from a list of measured and predicted phases of these elements, in the same method. Most of those were relaxed by a learned potential and then loosely by DFT, which in a few left the potential's cell as it was.", "In our tests the cohesive energies of 22 transition metals missed by 0.4 eV per atom on average, and a compound carries its elements' errors in proportion.", "The formation energy leaves out zero-point energy, which matters with so much hydrogen, and in our tests those of compounds rich in N–H bonds lay 0.06 to 0.19 eV per atom below their measured enthalpies.", "The cohesive energy is relative to free atoms, and not to free molecules.", "An organic compound can lie far above the hull and still keep, since its bonds change only over high barriers.", "The groups are judged by their atoms' distances, and leave out bonds to metals.", "A label such as N1 counts that element's sites, in the structure's order.", "Our list of phases has no other structure of this formula, so none was compared.", "In a crystal of molecules, the gap in r²SCAN+rVV10 was typically 35 to 45% narrower than by G₀W₀ in our tests.", "With spin–orbit coupling a gap in r²SCAN+rVV10 is usually too narrow, so it needn't be nearer the real one than the gap without."], "values": {"formation_energy_eV_per_atom": -0.217, "energy_above_hull_meV_per_atom": 178, "cohesive_energy_eV_per_atom": 4.1, "band_gap_eV": 2.99, "gap_is_direct": true, "least_direct_gap_eV": 2.99, "density_g_per_cm3": 2.24, "volume_Å3_per_atom": 10.62, "magnetic_order": "none", "formation_energy_with_spin_orbit_eV_per_atom": -0.215, "band_gap_with_spin_orbit_eV": 2.79, "least_direct_gap_with_spin_orbit_eV": 2.79, "covalent_groups_of_non_metals_per_formula_unit": {"C4H9NS": 2}, "dimensions_of_bonding": 0, "is_polar": false, "nearest_neighbours_Å": {"N–H": 1.02, "H–C": 1.09, "N–C": 1.29, "C–S": 1.73, "N–Pt": 2.0, "Pt–Cl": 2.32}, "neighbours": {"N1 and N2": "1 H at 1.02 Å, 1 C at 1.29 Å and 1 Pt at 2.00 to 2.01 Å (C–N–Pt 127 to 128°)", "H1, H2, H3, H5, H6, H8, H9, H10, H11, H12, H13, H14, H15, H16, H17 and H18": "1 C at 1.09 Å", "H4": "1 N at 1.02 Å, facing 1 Cl at 2.38 Å (N–H···Cl 154°)", "H7": "1 N at 1.02 Å, facing 1 Cl at 2.51 Å (N–H···Cl 157°)", "Pt": "2 N at 2.00 and 2.01 Å (88° apart) and 2 Cl at 2.32 Å [PtN₂Cl₂ square]", "C1, C3, C6 and C8": "3 H at 1.09 Å and 1 C at 1.49 to 1.52 Å", "C2 and C4": "1 N at 1.29 Å, 1 C at 1.49 Å (N–C–C 122°) and 1 S at 1.73 to 1.74 Å", "C5 and C7": "2 H at 1.09 Å (107 to 109° apart), 1 C at 1.52 Å and 1 S at 1.81 Å (C–C–S 108 to 115°)", "S1 and S2": "2 C at 1.73 to 1.81 Å (104 to 105° apart)", "Cl1 and Cl2": "1 Pt at 2.32 Å"}, "shortest_distances_of_other_pairs_Å": {"Pt–Pt": 3.35}, "lowest_mixture_of_other_formulas": [{"formula": "CH4", "space_group": "I-43m", "share_of_atoms": 0.379, "formation_energy_eV_per_atom": -0.258, "structure_is_from": "the Materials Project"}, {"formula": "NH4Cl", "space_group": "P-43m", "share_of_atoms": 0.364, "formation_energy_eV_per_atom": -0.706, "structure_is_from": "the Materials Project"}, {"formula": "C", "share_of_atoms": 0.167}, {"formula": "PtS2", "space_group": "P-3m1", "share_of_atoms": 0.091, "formation_energy_eV_per_atom": -0.444, "structure_is_from": "the Materials Project"}], "energy_above_that_mixture_meV_per_atom": 178}, "structure": {"cell": {"a": 8.585, "b": 9.076, "c": 9.881, "alpha": 105.87, "beta": 105.99, "gamma": 95.01}, "sites": [["N", "2i", 0.1186, 0.2628, 0.2053], ["N", "2i", 0.2123, 0.8717, 0.9268], ["H", "2i", 0.0204, 0.4314, 0.6885], ["H", "2i", -0.0084, 0.4826, 0.1302], ["H", "2i", 0.1542, 0.626, 0.2665], ["H", "2i", 0.1751, 0.1814, 0.2445], ["H", "2i", 0.1133, 0.852, 0.6485], ["H", "2i", 0.1568, 0.9847, 0.5574], ["H", "2i", 0.2081, 0.9682, 0.8928], ["H", "2i", 0.2605, 0.1949, 0.4747], ["H", "2i", 0.2157, 0.8006, 0.5139], ["H", "2i", 0.2838, 0.5499, 0.8757], ["H", "2i", 0.3092, 0.6683, 0.0575], ["H", "2i", 0.3658, 0.0702, 0.8051], ["H", "2i", 0.3757, 0.3397, 0.7397], ["H", "2i", 0.4324, 0.2786, 0.4367], ["H", "2i", 0.4637, -0.0036, 0.6733], ["H", "2i", 0.4829, 0.6468, 0.9905], ["H", "2i", 0.5342, 0.2532, 0.6845], ["H", "2i", 0.4656, 0.5465, 0.2899], ["Pt", "2i", 0.0298, 0.8213, 0.0052], ["C", "2i", 0.0612, 0.526, 0.2477], ["C", "2i", 0.1387, 0.4007, 0.2957], ["C", "2i", 0.2044, 0.8955, 0.604], ["C", "2i", 0.3267, 0.7931, 0.9071], ["C", "2i", 0.3544, 0.2984, 0.5082], ["C", "2i", 0.3529, 0.657, 0.9622], ["C", "2i", 0.3706, 0.9649, 0.7215], ["C", "2i", 0.4553, 0.3395, 0.6705], ["S", "2i", 0.2556, 0.4616, 0.482], ["S", "2i", 0.4625, 0.8324, 0.8149], ["Cl", "2i", 0.1854, 0.2461, 0.9118], ["Cl", "2i", 0.2045, 0.9242, 0.2468]], "relaxed_in": "r²SCAN+rVV10", "before_relaxation": {"source": "a measured one from the Crystallography Open Database", "space_group": "P-1", "cell": {"a": 8.797, "b": 9.277, "c": 10.069, "alpha": 106.68, "beta": 104.19, "gamma": 93.56}, "sites": [["N", "2i", 0.1064, 0.2599, 0.2], ["N", "2i", 0.2105, 0.867, 0.9253], ["H", "2i", 0.0247, 0.4585, 0.7309], ["H", "2i", 0.0445, 0.4936, 0.1359], ["H", "2i", 0.1469, 0.6114, 0.2811], ["H", "2i", 0.1528, 0.1937, 0.2334], ["H", "2i", 0.1569, 0.8506, 0.6441], ["H", "2i", 0.1958, 0.9733, 0.5733], ["H", "2i", 0.2087, 0.9466, 0.8977], ["H", "2i", 0.243, 0.2062, 0.4744], ["H", "2i", 0.2615, 0.8177, 0.536], ["H", "2i", 0.2992, 0.5725, 0.905], ["H", "2i", 0.3277, 0.6862, 0.0607], ["H", "2i", 0.356, 0.045, 0.8038], ["H", "2i", 0.3579, 0.3489, 0.711], ["H", "2i", 0.3934, 0.2535, 0.4301], ["H", "2i", 0.4612, 0.0026, 0.6973], ["H", "2i", 0.4697, 0.6577, 0.9927], ["H", "2i", 0.4799, 0.2442, 0.6616], ["H", "2i", 0.4982, 0.5839, 0.3293], ["Pt", "2i", 0.0305, 0.8201, 0.0046], ["C", "2i", 0.0696, 0.5216, 0.2391], ["C", "2i", 0.1344, 0.3955, 0.2875], ["C", "2i", 0.2359, 0.8948, 0.6107], ["C", "2i", 0.3269, 0.7938, 0.9107], ["C", "2i", 0.328, 0.2878, 0.4946], ["C", "2i", 0.3588, 0.666, 0.9729], ["C", "2i", 0.3814, 0.9612, 0.7332], ["C", "2i", 0.4257, 0.3278, 0.6483], ["S", "2i", 0.2468, 0.4538, 0.4661], ["S", "2i", 0.4649, 0.8299, 0.8224], ["Cl", "2i", 0.1804, 0.2429, 0.9143], ["Cl", "2i", 0.1906, 0.9198, 0.2378]]}}, "measured": ["Measured at an unlisted temperature: a = 8.797 Å, b = 9.277 Å, c = 10.069 Å, α = 106.68°, β = 104.19° and γ = 93.56° (Inorganic Chemistry, 2013; COD 4334805). The relaxed volume is 7.2% smaller. In the measured cell, the relaxed fractional coordinates put every atom but H within 0.29 Å of its measured place, and every H within 0.47 Å. A measured place of H is often rough, above all where it was found with X-rays, which hardly see H and put it too near the atom that it is bonded to."], "notes_on_the_results": {"notes": ["DFT reaches this structure both by itself and after a learned potential has taken the relaxation's first steps. No distortion of lower symmetry was looked for, except any that an order of spins or orbitals brings, so the crystal may be unstable against one.", "Its volume ends 7% smaller than in the measured structure from which it began. The calculation leaves out thermal and zero-point expansion.", "The strongest bonds, judged by their lengths, form separate PtC₈N₂H₁₈S₂Cl₂ groups, and the shortest contact between those is H–H at 2.32 Å. Between atoms other than H it is N–Cl at 3.33 Å.", "The formation energy is relative to N₂ molecules, H₂ molecules, fcc Pt, graphite, orthorhombic S₈ and Cl₂ molecules.", "No moments survive from a start with parallel spins.", "The band gap is direct, at the zone-boundary point k = (0.5, 0.5, −0.5). Here k is in the reciprocal axes of the conventional cell."]}, "run_times": {"relaxation_and_ground_state": ["The learned potential PET-MAD, first guess at the structure, which DFT may not use (66 atoms): 45 s on 4 vCPUs (AMD EPYC).", "r²SCAN+rVV10 single point, 3 runs (66 atoms): from 8 s (12 k-points) to 36 s (18 k-points, spin-polarised) on 16 vCPUs (Intel Xeon), summing to 71 s.", "r²SCAN+rVV10 relaxation, 5 runs (66 atoms): from 26 s (12 k-points, 11 steps) to 81 s (18 k-points, 16 steps) on 16 vCPUs (Intel Xeon), summing to 4.6 min.", "r²SCAN+rVV10 single point with band energies, 2 runs (66 atoms, 18 k-points): 33 s (bands at 45 k-points) and 48 s (bands at 78 k-points) on 16 vCPUs (Intel Xeon).", "r²SCAN+rVV10+SOC single point with band energies, 2 runs (66 atoms, 12 k-points): 26 s (bands at 12 k-points) and 36 s (with a search for the band edges over many further k-points) on 16 vCPUs (Intel Xeon).", "Together these used 2.2 vCPU-hours."]}}